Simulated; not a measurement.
{"formula": "SrZrBi3", "space_group": "Pbcm", "property": "orbital make-up of the electronic states", "method": {"name": "r²SCAN+rVV10, with Löwdin's projections of the states", "program": "our DFT code", "known_error": "In our tests on 61 crystals, our DFT code and VASP agreed within 0.05 eV on a centre and 1 point on a share nine times in ten, but another choice of orbitals often changes a share by 10 to 60% of itself, and typically moves a centre by 0.1 eV, or by 0.3 for an early metal's d and 0.7 for a metal's p."}, "notes": ["Our DFT code projects the states on free atoms' orbitals, made orthogonal by Löwdin's method, and our own script averages over energy, so counts and shares are approximate.", "A shell's centre is the mean energy of the middle 80% of its filled states, over all its element's atoms, and its marks are the means around their 10% and 90% points. Its count includes its share of the bonds, so a formally empty shell has one too.", "Energies are from the Fermi level, and states are counted down to −17 eV. A shell may have gaps between its marks, so its centre is a mean and needn't be a level. Weight in a distant band can pull a mark far out, and the centre too.", "Densities of states are of both spins, and are converged to about 5%, except beside narrow peaks and in dips. Those at the Fermi level are averaged over about 0.1 eV, so beside a steep edge they take in its tail.", "The rest of the states lies in shells that aren't named, such as most elements' outer s, or in no orbital, as between the atoms. Most metals' empty p shells aren't projected on, so their neighbours' counts and shares take in part of that weight.", "The empty d shell of Sr is projected on for the shares, and not for the counts.", "The d shell of Sr is wide enough to take in part of the neighbours' states, so its weight at the Fermi level can be too high.", "These states are calculated without spin–orbit coupling, which would split Bi 6p."], "structure": {"cell": {"a": 14.466, "b": 6.548, "c": 6.658}, "sites": [["Sr", "4d", 0.1852, 0.0174, 0.25], ["Zr", "4c", 0.5893, 0.25, 0], ["Bi", "4c", 0.9942, 0.25, 0], ["Bi", "4d", 0.2766, 0.5087, 0.25], ["Bi", "4d", 0.4248, 0.1276, 0.25]], "relaxed_in": "r²SCAN+rVV10", "starting_structure": "a calculated one from the Alexandria database"}, "values": {"filled_shells": {"Zr 4d": {"electrons_per_atom": 3.1, "centre_eV": -1.83, "lower_mark_eV": null, "upper_mark_eV": -0.4}, "Bi 6s": {"electrons_per_atom": 1.8, "centre_eV": -10.66, "lower_mark_eV": -11.7, "upper_mark_eV": -7.9}, "Bi 6p": {"electrons_per_atom": 3.7, "centre_eV": -2.17, "lower_mark_eV": -4.1, "upper_mark_eV": -0.7}}, "states_at_the_fermi_level_per_eV_per_atom": 0.58, "mean_states_per_eV_per_atom_in_ranges_from_the_fermi_level": {"−1.5 to 0 eV": 0.75, "−0.3 to 0 eV": 0.57, "0 to 0.3 eV": 0.49, "0 to 1.5 eV": 0.45}, "shares_at_the_fermi_level_percent": {"Bi 6p": 46, "Zr 4d": 35, "Sr 4d": 12, "Bi 6s": 3, "the rest": 4}, "states_at_the_fermi_level_per_eV_per_atom_of_its_element": {"Sr 4d": 0.34, "Zr 4d": 1.02, "Bi 6s": 0.03, "Bi 6p": 0.44}}, "ground_state": {"method": "r²SCAN+rVV10", "program": "our DFT code", "energy_above_hull_meV_per_atom": 48, "magnetic_order": "none"}, "notes_on_the_results": {"notes": ["Part of Zr 4d lies far down, among the s bands, which pull its lower mark down to −5.9 eV, so that isn't given as a value.", "Within 1.5 eV of the Fermi level the density of states, per eV and atom and averaged over about 0.1 eV, is highest (1.06) at −1.45 eV. It stays above half of that from −2.63 to −0.53 eV, which reaches beyond those 1.5 eV. Within 1.5 eV of the Fermi level it is lowest (0.33) at −0.35 eV."]}, "run_times": {"this_property": ["Our DFT code, r²SCAN+rVV10 single point with density of states, 2 runs (20 atoms, 108 k-points, 500-point k-mesh for the density of states): 1.9 to 2.5 min each on 16 vCPUs (Intel Xeon).", "Of these, the runs added for the analysis of the shells (methods run: r²SCAN+rVV10) used 31 vCPU-minutes.", "Of these, the runs added for the analysis of the Fermi level (methods run: r²SCAN+rVV10) used 41 vCPU-minutes.", "A calculation may also rest on runs that weren't added for it."]}}